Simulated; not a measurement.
{"property": "adsorption energy", "adsorbate": "C2H4", "adsorbate_name": "ethylene", "adsorbate_formula": "C2H4", "surface": "a free monolayer of h-BN", "series": ["Adsorption of C2H4 on layered materials, changing the material"], "definition": "The energy of the slab with one adsorbate, less those of the relaxed clean slab and the free adsorbate, so that a negative one means binding. It has no zero-point, thermal or spin–orbit term.", "method": "Plane-wave PAW DFT, with a dipole correction and Gaussian smearing of 0.01 eV, extrapolated to none. r²SCAN+rVV10 relaxed the slabs at a cutoff of 570 eV with the Γ point. rev-vdW-DF2, RPBE-D3, HSE06-D3 and ωB97M-V are self-consistent single points on those structures, at 510 eV (570 for ωB97M-V). D3 is the dftd3 library's, with zero damping for RPBE and Becke–Johnson damping for HSE06. The free adsorbate is in a box, at Γ. The DFT code's cutoffs are the middle of a smooth edge, and its single points have its search for lower electronic states. The slab's runs have no spin, and that with the adsorbate was tested for a magnetic state.", "slab": "The sheet has the bulk crystal's lattice, and one atom is held so that it can't drift. Its cell has 25 B and 25 N, and one adsorbate on one side, which is 0.74 per nm².", "search": "The learned potential PET-MAD with D3 proposed poses from 80 starts and 48 further moves. DFT took a few steps in 8 trials, and went on to relax 4. The search was for the whole molecule, and didn't look for its reactions, whose products may lie much lower. Starts were put in contact, so a barrier may lie between the gas and a structure here.", "known_errors": "Against 9 measured energies of hydrocarbons, N₂ and CO on graphite or graphene, r²SCAN+rVV10 passed our check. It missed them by 0.01 eV on average (3% of their mean), and changes between like cases by 0.02 eV (7%). The other methods' errors in the energies were 6% in rev-vdW-DF2 and 6% in RPBE-D3. No other layered crystal was checked, so this case counts as unchecked. In 76 adsorptions of molecules on silicon and, less often, its oxide and nitride, mostly weak ones, the mean differences from our values corrected to CCSD(T) were 8% (0.05 eV) for r²SCAN+rVV10, 10% for rev-vdW-DF2, 12% for ωB97M-V, 15% for RPBE-D3 and 17% for HSE06-D3. In 70 random cases, two searches that were at least as thorough as this one differed by over 0.05 eV in five (by up to 1.2 eV, or about 50%), and in a sixth only one of them found a minimum with the molecule whole. So a lower structure is missed in a few per cent or more. In 25 cases, 1.3 to 2 times the area moved the energy by 0.02 eV on average (1%), and 0.19 at most. In 27 cases on nine crystalline faces, a slab half as thick again moved it by 0.01 eV on average (1%) and 0.08 at most, but on rutile TiO₂(110) the thickness moved it by up to 0.3 eV (12%).", "adsorption_energy_eV": {"r²SCAN+rVV10": -0.19, "rev-vdW-DF2": -0.18, "RPBE-D3": -0.18, "HSE06-D3": -0.21, "ωB97M-V": -0.22}, "agreement": "The 5 functionals agree on the sign. They span 0.04 eV, or 21% of r²SCAN+rVV10's value.", "in_r²SCAN+rVV10": {"geometry": {"about": "A bond here is a distance within 0.4 Å of the sum of two covalent radii, or 0.3 Å with H.", "binding": "No atom of it is within bonding distance of the surface, and it has no ordinary hydrogen bond.", "pair_that_comes_nearest_to_a_bond_ang": {"adsorbate C to surface B": 3.36}, "height_of_its_lowest_C_over_the_outermost_B_and_N_ang": 3.26, "its_most_changed_bonds_free_and_adsorbed_ang": {"C–H": [[1.083, 1.084], [1.083, 1.084], [1.084, 1.085], [1.084, 1.085]], "C–C": [[1.325, 1.325]]}, "largest_move_in_the_slab_but_for_H_ang": {"N": 0.06}, "shortest_distance_to_its_periodic_images_ang": 9.85}, "parts_of_the_energy_eV": {"straining_the_slab": 0.0, "straining_the_adsorbate": 0.0, "joining_the_two_in_those_shapes": -0.19}, "rVV10's_term_within_the_whole_eV": -0.12, "bader_charges_e": {"net_on_the_adsorbate's_atoms": 0.0}, "dipole_of_the_free_adsorbate_debye": 0.0, "shift_of_the_vacuum_level_on_adsorption_eV": 0.0, "vibrations": {"about": "Harmonic and unscaled. The slab is fixed. Modes against the surface are rough, and those under 100 cm⁻¹ aren't listed.", "free_per_cm": [3224, 3194, 3133, 3119, 1683, 1470, 1380, 1245, 1078, 973, 967, 831], "adsorbed_per_cm": [3216, 3186, 3125, 3112, 1678, 1466, 1376, 1241, 1074, 973, 966, 828, 100], "change_of_zero_point_energy_on_adsorption_eV": 0.02}, "structure": {"about": "In Å, from the slab's nearest atom, with z along the outward normal.", "cell_ang": [[12.503, 0.0, 0.0], [-6.251, 10.828, 0.0], [0.0, 0.0, 21.0]], "adsorbate": ["C -1.93 -2.14 3.27", "C -0.60 -2.11 3.28", "H -2.51 -1.29 2.94", "H -2.48 -3.01 3.60", "H -0.02 -2.96 3.61", "H -0.05 -1.24 2.95"], "nearest_atoms_of_the_slab": ["B 0.00 0.00 0.00", "B -2.50 0.00 0.00", "N -3.75 -0.72 0.01", "N -1.25 -0.72 -0.02", "N 1.25 -0.72 0.01", "B -3.75 -2.17 0.00", "B -1.25 -2.17 -0.02", "B 1.25 -2.17 0.00", "N -2.50 -2.89 -0.03", "N 0.00 -2.89 -0.02", "B -2.50 -4.33 0.00", "B 0.00 -4.33 0.00"]}}, "orbital_levels_from_the_vacuum_eV": {"about": "A thin slab's edges differ from a thick crystal's, and may be those of either face. An empty level within 1.2 eV of the vacuum is left out.", "r²SCAN+rVV10": {"clean_slab_over_the_whole_zone": {"highest_filled": -6.03}, "free_adsorbate": {"highest_filled": -6.95}, "clean_slab_on_the_mesh": {"highest_filled": -6.44}, "with_the_adsorbate_on_the_mesh": {"highest_filled": -6.43, "shares_of_those_on_the_adsorbate": [0.02]}}, "HSE06": {"clean_slab_over_the_whole_zone": {"highest_filled": -6.57}, "free_adsorbate": {"highest_filled": -7.51}, "clean_slab_on_the_mesh": {"highest_filled": -7.0}, "with_the_adsorbate_on_the_mesh": {"highest_filled": -7.0, "shares_of_those_on_the_adsorbate": [0.02]}}}, "runs_below": "They are those on the slab with its adsorbate, and any that ran out of memory. The references' had like inputs, and are left out with their warnings. The first steps were stopped after six on purpose, which the DFT code can call a failure.", "run_times": ["search for poses with the learned potential PET-MAD-S 1.6.0 and D3 (56 atoms): 601 s on 16 vCPUs (AMD EPYC).", "r²SCAN+rVV10 first steps from several poses in the DFT code, 2 runs (56 atoms): 229 to 245 s each on 8 vCPUs (Intel Xeon).", "r²SCAN+rVV10 relaxation, 4 runs (56 atoms): 14 to 73 s each on 8 vCPUs (AMD EPYC, Intel Xeon).", "r²SCAN+rVV10 forces at displaced structures, for vibrations, in the DFT code (56 atoms): 1,017 s on 8 vCPUs (Intel Xeon).", "r²SCAN+rVV10 single point, 2 runs (56 atoms): 75 to 104 s each on 8 vCPUs (AMD EPYC).", "rev-vdW-DF2 and RPBE single points (56 atoms): 23 s on 8 vCPUs (Intel Xeon).", "HSE06 single point (56 atoms): 78 s on 8 vCPUs (AMD EPYC).", "ωB97M-V single point (56 atoms): 840 s on 8 vCPUs (Intel Xeon)."]}